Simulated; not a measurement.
{"formula": "Ba2ZnMoO6", "space_group": "Fm-3m", "property": "point defect", "of": {"defect": "Eu on Ba's site"}, "method": {"name": "r²SCAN supercell at one k-point, searched from several starting structures in PBEsol, relaxed in VASP, given its energies by single points in our DFT code, corrected for its size, and set against HSE06's band edges", "program": "VASP 6.6.1 for the supercells' structures, with our DFT code for their energies, our DFT code for the band edges and the permittivity, and pydefect 0.10.1 for the correction", "known_error": "Levels of a 4f shell weren't checked against measurement, but in r²SCAN Eu's lay 1.1 and 2.9 eV nearer the valence band, in two crystals, than an empirical model of spectra puts them; formation energies were 0.5 eV off for Schottky and Frenkel pairs, nearly all in halides, and a like calculation of neutral oxygen vacancies was 0.8 eV off. All those tests but the oxygen vacancies' had VASP's energies for the supercells, and not our DFT code's. The cells weren't relaxed again in our DFT code, which would usually change the energies only slightly. A capture's relaxation and emission peak are more sensitive to that."}, "notes": ["The remaining notes are on the crystal's structure and ground state.", "The gap in r²SCAN is typically 20 to 30% too narrow, by our tests."], "caution": "Some of these results are doubtful; see the notes after them.", "structure": {"cell": {"a": 8.111}, "sites": [["Ba", "8c", 0.25, 0.25, 0.25], ["Zn", "4a", 0, 0, 0], ["Mo", "4b", 0.5, 0.5, 0.5], ["O", "24e", 0.2626, 0, 0]], "relaxed_in": "r²SCAN", "starting_structure": "a calculated one from the Materials Cloud three-dimensional crystals database, as copied in the data set Massive Atomic Diversity"}, "values": {"host_band_gap_eV": 3.62, "stable_charges": [1, 0], "further_charges_may_be_stable": true, "transition_levels": [{"charges": "+1/0", "above_valence_band_eV": 2.08, "below_conduction_band_eV": 1.54}], "formation_energy_with_fermi_level_at_valence_band_top_eV": {"+1": -1.42, "0": 0.67}, "formation_energy_with_fermi_level_in_mid_gap_eV": 0.39, "growth_for_these_energies": {"favours_the_defect": "most", "chemical_potentials_from_elements_at_0_K_eV": {"Eu": -3.95, "Ba": -3.49}, "in_equilibrium_with": ["solid ZnO from the Materials Project", "solid BaMoO₄ from the Materials Project", "solid Ba₂EuMoO₆ (structure by analogy)"]}, "unpaired_electrons": {"+1": 6, "0": 7}, "capture_of_a_carrier": {"charge_before": 0, "captures": "hole", "zero_phonon_line_eV": 2.08, "relaxation_energy_eV": null, "mean_phonon_energy_meV": null, "huang_rhys_factor": null, "classical_barrier_to_nonradiative_capture_eV": null, "emission_peak_if_radiative_eV": null, "emission_width_at_300_K_eV": null}}, "ground_state": {"method": "r²SCAN", "program": "our DFT code", "energy_above_hull_meV_per_atom": 0, "magnetic_order": "none"}, "notes_on_the_results": {"notes": ["Charges from +3 to −1 were calculated, in a supercell of 60 atoms whose images lie 9.9 Å apart. There, at one mean-value k-point, away from Γ, VASP relaxed 19 defect structures with PBEsol, and then, with r²SCAN, the best at each charge that the defect held. A relaxation stops, often at its first step in the second functional, once it is predicted to gain under 4 meV more in the first or 8 meV in the second, and that gain is counted. One that runs out of steps may have up to 50 meV left. The size correction (after Kumagai and Oba) uses a static permittivity of 39.", "Aligned by the mean electrostatic potential, HSE06's valence-band top lies 0.79 eV below r²SCAN's, and its conduction-band bottom 0.24 eV above r²SCAN's, whose gap is 2.59 eV with the supercell's settings. Unless it is said below, a deep level stays put while those edges move, so its depth changes by that edge's shift.", "The formation energies and levels are from single points in our DFT code with r²SCAN, at the same k-point, on the structures that VASP relaxed: the perfect cell's and the defect's at charges of +3, +2, +1 and 0. The elements' energies are our DFT code's too, as the chemical potentials are. The structures, the spins, the orbitals that decide which states count and the relaxation that follows a capture are VASP's. So are r²SCAN's own gap and band edges above, and the energy by which the perfect crystal traps a carrier, which therefore compares only roughly with the energies here.", "At a charge of +3 the hole has a wide orbital made of the band's own states, so that hole's energy is counted from the valence-band top, and moves with it from r²SCAN to HSE06. It isn't clear whether one of its orbitals shifts with a band edge from r²SCAN to HSE06, which leaves its level (+3/+1) unsettled.", "At a charge of +1, with six unpaired electrons and 95% of the atoms' spin on one Eu, it has 8 O at 2.45 to 2.85 Å, where Ba had 12 O at 2.87 Å (of which 4 O are now 3.13 Å away), and lies 0.4 Å off the site. At a charge of 0, with seven unpaired electrons and 96% of the atoms' spin on one Eu, it has 12 O at 2.76 to 2.85 Å, where Ba had 12 O at 2.87 Å. At a charge of +3, with four unpaired electrons and 71% of the atoms' spin on one Eu, it has 10 O at 2.47 to 2.98 Å, where Ba had 12 O at 2.87 Å (of which 2 O are now 3.10 Å away), and lies 0.3 Å off the site.", "At a charge of 0 the defect can capture a hole from the valence-band top, which frees 2.08 eV. The energy that the atoms then give to phonons is uncertain, since before they move the captured carrier may lie partly in a band, so it isn't given, and nor is what follows from it. Any error in HSE06's gap passes into these energies. Transitions within Eu's own d or f shells weren't calculated. The hole is taken from its band's edge, though by this method it first traps itself in this crystal, by 0.49 eV, which would lower the zero-phonon line by as much.", "Where Eu has a partly filled d or f shell, its levels are less sure, since r²SCAN misplaces such a shell. The spin isn't settled, since with six unpaired electrons the charge of +3 lies only about 0.08 eV higher than with four. Spin–orbit coupling is left out, though it is strong in the f shell of Eu.", "The energy at a charge of +3 turns on whether one of its orbitals shifts with a band edge from r²SCAN to HSE06, so neither that nor its levels are settled. Whether a charge more positive than +1 is stable isn't known, since that turns on an energy that this method can't give.", "These numbers aren't settled, and are only for information. With the Fermi level at the valence-band top, the formation energy came out at −2.00 eV at a charge of +3 and −1.34 eV at +2. Counted from the valence-band top, the runs put the level (+3/+1) at 0.29 eV.", "O₂ is taken as no richer than at 1000 K and 1 bar, and all else is at 0 K. With the Fermi level less than 1.42 eV above the valence-band top its energy is below zero, so it would form until it had pushed the Fermi level back.", "Each charge's spin was set by Hund's rule. Only the nearest neighbours are listed, so longer bonds may be left out. In such a compound of Mo, HSE06's gap may be too wide as well as too narrow, and the levels' depths err with it. The edges' error also passes into the formation energies of charged states, and of those with a shallow or localised carrier."]}, "run_times": {"this_property": ["Our DFT code, r²SCAN single point, 6 runs: from 4 s (10 atoms, 4×4×4 k-mesh) to 89 s (60 atoms, 1 k-point, spin-polarised, charged cell) on 4 vCPUs (Intel Xeon), summing to 5.7 min.", "Our DFT code, HSE06 single point with band energies (10 atoms, 4×4×4 k-mesh, bands at 2 k-points): 24 s on 16 vCPUs (AMD EPYC).", "Our DFT code, r²SCAN single point with band energies (10 atoms, 5×5×5 k-mesh, bands at 4 k-points): 4 s on 4 vCPUs (AMD EPYC).", "Our DFT code, r²SCAN DFPT Γ-point phonons, permittivity and Born charges with their ground state (10 atoms, 5×5×5 k-mesh, further k-points of its own for the field's response): 19 s on 16 vCPUs (AMD EPYC).", "pydefect, finite-size charge corrections, 22 runs: 2 to 3 s each on 4 vCPUs, summing to 45 s.", "Its runs, timed or not, include those on the perfect crystal, and any on an element, but not those behind its hull of competing phases."]}}